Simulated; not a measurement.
{"formula": "CaY4Pt5", "space_group": "P4/mmm", "property": "electric field gradients and quadrupole couplings", "method": {"name": "r²SCAN", "program": "dft", "known_error": "In our tests on 74 crystals, 83 quadrupole couplings of various elements lay typically 10% from the measured ones, and within 25% four times in five, though small ones can be far off."}, "notes": ["Spin–orbit coupling is left out, which can move the gradients at and beside Pt. In our tests it moved some heavy elements' by next to nothing, and Bi's in Bi₂Se₃ by over half."], "caution": "Some of these results are doubtful; see the notes after them.", "structure": {"cell": {"a": 3.479, "c": 17.479}, "sites": [["Ca", "1a", 0, 0, 0], ["Y", "2g", 0, 0, 0.2001], ["Y", "2g", 0, 0, 0.4005], ["Pt", "1d", 0.5, 0.5, 0.5], ["Pt", "2h", 0.5, 0.5, 0.1093], ["Pt", "2h", 0.5, 0.5, 0.3021]], "relaxed_in": "r²SCAN", "starting_structure": "a calculated one from the Alexandria database"}, "values": {"sites": null}, "ground_state": {"method": "r²SCAN", "program": "dft", "energy_above_hull_meV_per_atom": 52, "magnetic_order": "none"}, "notes_on_the_results": {"notes": ["The gradients are for atoms at rest. Vzz is the tensor's principal value of largest size, in 10²¹ V/m², and η its asymmetry. A site's number counts its element's sites in the structure's order. None is given as a value, since a gradient at Pt didn't settle.", "The gradient at Pt1 didn't settle, since its Vzz of about −0.19 changes by 0.06 on a coarser mesh of k-points.", "At Pt2, Vzz = −1.44 along c and η = 0. A coarser mesh of k-points changes it by 10%.", "At Pt3, Vzz = −0.89 along c and η = 0. A coarser mesh of k-points changes it by 22%.", "By Löwdin's projections, Pt2's d orbitals hold 9.13 electrons, and dxy + dx²−y² − (dxz + dyz)/2 − dz² is −0.02, with z along the axis of Vzz; Pt3's d orbitals hold 9.07 electrons, and dxy + dx²−y² − (dxz + dyz)/2 − dz² is 0.00, with z along the axis of Vzz. These counts move charge from anions to cations, so they compare only between sites with like neighbours, and to about 0.03 electron. A positive imbalance makes Vzz more positive, but uneven p orbitals, which aren't counted, often outweigh it.", "Vzz at other sites: Ca −0.42, Y1 +0.71, Y2 +0.25. Vzz at Y2 is unsure, since it changes much with the k-points.", "At another element's site that isn't called unsure, a coarser mesh of k-points may change the gradient by up to a quarter, or by 0.04 × 10²¹ V/m² where it is small."]}, "run_times": {"this_property": ["r²SCAN single point with electric field gradients, 2 runs (10 atoms, 800 eV cutoff): 47 s (900 k-points) and 54 s (1,944 k-points) on 16 vCPUs (Intel Xeon).", "r²SCAN single point (10 atoms, 392 k-points): 46 s on 4 vCPUs (Intel Xeon).", "Together these used 30 vCPU-minutes."]}}